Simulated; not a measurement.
{"case": "C in place of Ge or Si at the interface of SiO₂ on Si₀.₇₅Ge₀.₂₅(001)", "method": "The results below are calculated by density functional theory, and not measured. Each follows the name of its functional. The learned potential PET-MAD relaxed 352 starting structures. From its lowest, r²SCAN in our DFT code (PAW, 500 eV, Gaussian smearing of 0.1 eV) relaxed 16 to 0.02 eV/Å on a shifted 3×3 k-mesh, and gave the listed sites' values on 5×5. The slab has a dipole correction. Its two ends are held, at the distance that PET-MAD's relaxation or else the clean cell gave, unless r²SCAN's stress across it was over 0.3 GPa and so reset that. HSE06, also in our DFT code, ran on the whole cell at r²SCAN's structures. Its value is its difference from r²SCAN on 3×3, added to r²SCAN's. Taking that on 2×2 instead moves the energies and shifts that are given by up to 0.01 eV. For the lower density, only each region's lowest site, and any undistorted rival of a distorted one, were relaxed again by r²SCAN in a wider cell, with spin where they had it and values on 3×3. The meshes leave a change of under about 0.03 eV between the densities unresolved. A site has spin only where a moment is given. Nothing has spin–orbit coupling.", "check_against_measurements": "This method failed its check against measurements: at Si/SiO₂, r²SCAN missed six segregation energies from silicon's interior by 0.46 eV (root mean square), binding all five donors and acceptors 0.4 to 0.5 eV too weakly, and HSE06 did no better. Four energies that involve the oxide's interior put the dopant 2.5 to 4.6 eV too high there, and five potential steps missed measured changes in the band offset, mostly at unknown densities of dopant, by 1.06 eV, against 0.64 eV for guessing no change. No measurement tested the offsets themselves, which site is lowest, or any interface but SiO₂ on Si and on SiC.", "numerical_checks": "In 13 cases at insulators, r²SCAN single points in VASP came within 0.06 eV of our DFT code's for one segregation energy each and any shift, and a finer k-mesh moved those by up to 0.03 eV. A longer search found one lower site for that energy, of N by 0.18 eV, and a form of Se in Si that only a dense sheet can take.", "limits": "This is one ordered interface at 0 K, with one dopant atom in each cell. It has no steps, dislocations, vacancies, clusters or second phases, which can dominate a real sample, and nothing tests whether so much of the dopant would dissolve.", "interface": "Calculated figures here are r²SCAN's, unless another method is named. The slab has 29 Å of Si₀.₇₅Ge₀.₂₅(001), at r²SCAN's lattice constant (a = 5.495 Å), under 17 Å of SiO₂. The Si₀.₇₅Ge₀.₂₅ is an ordered stand-in for the random alloy, in which every atom has one Ge and three Si neighbours. Its planes come in pairs, alternately of pure Si and half Ge, and it ends in one plane of pure Si, so no Ge bonds to O. The oxide is one small network of SiO₄ tetrahedra, of about 2.2 g/cm³ on average, which stands in for the glass but repeats with the cell. The middle of its widest cage is about 3.0 Å from the nearest atom. No bond dangles, and hydrogen closes both outer faces. The cell has four Si atoms that bond both to O and to the semiconductor, with which they are counted. They lie in one plane, and each has two O neighbours. Two O atoms each bridge two of them. It is from 144 networks that were annealed by switching bonds under a model of springs. Of the denser ones, the learned potential PET-MAD picked and annealed four of low energy, and r²SCAN's energies chose among those. A real interface has many local structures, and this is only one. It was relaxed in r²SCAN with its top free, and its outer atoms at both ends are held from then on. Two dozen coolings of 3 ps with PET-MAD, which began at 700 to 1900 K, all returned to it.", "definitions": "The segregation energy is that of the cell with C on the lowest site found at the interface, less that with it on the lowest found in one side's interior, both in place of Ge or Si. It is negative where the dopant prefers the interface, which reaches from about 3.9 Å under the boundary to 2.7 Å over it. The boundary is the height at which Si₀.₇₅Ge₀.₂₅, below, meets SiO₂. The energies in sites count from that lowest site at the interface. Every cell is neutral and has one dopant, so in an interior too the dopants form a sheet. Its carriers can pass to the other side, 1 to 2 nm away, so that reference isn't a bulk crystal's at a set Fermi level. The shift, or potential step, is the rise that the dopant gives to the bands of SiO₂ against those of Si₀.₇₅Ge₀.₂₅, from the electrostatic potential at each side's deep atoms. C was also tried in place of O or as an interstitial, with DFT only where the potential put that near the lowest. Sites that replace different atoms are compared at the chemical potentials that the crystals Si, Ge and SiO₂ set, which is the oxygen-poor limit, with silica or germania in the quartz form.", "dopant_density_in_1e14_per_cm2": 1.66, "segregation_energy_eV": {"from the interior of Si₀.₇₅Ge₀.₂₅": {"r2SCAN": -0.95, "HSE06": -0.92}, "from the interior of SiO₂": {"r2SCAN": null, "HSE06": null}}, "potential_step_eV": {"r2SCAN": 0.01, "HSE06": 0.01}, "lowest_site_at_the_interface": {"relaxed_in": "r2SCAN", "place": "the second atomic layer of Si₀.₇₅Ge₀.₂₅", "sort": "in place of Si", "height_over_the_boundary_A": -1.8, "neighbours": "3 Si at 1.96 to 2.00 Å and 1 Ge at 2.19 Å", "replaces_atom": 6}, "partition_energy_eV": {"inside SiO₂ less inside Si₀.₇₅Ge₀.₂₅": {"r2SCAN": null, "HSE06": null}}, "at_a_lower_density_in_r2SCAN": {"dopant_density_in_1e14_per_cm2": 0.83, "segregation_energy_eV": {"from the interior of Si₀.₇₅Ge₀.₂₅": -0.98, "from the interior of SiO₂": null}, "potential_step_eV": -0.02, "neighbours_at_the_interface": "3 Si at 1.94 to 2.00 Å and 1 Ge at 2.17 Å"}, "sites": [{"relaxed_in": "r2SCAN", "place": "the interior of Si₀.₇₅Ge₀.₂₅", "sort": "in place of Ge", "height_over_the_boundary_A": -12.8, "neighbours": "3 Si at 2.01 to 2.02 Å and 1 Ge at 2.14 Å", "replaces_atom": 37, "counts_as_the_interface": false, "energy_eV": {"r2SCAN": 0.95, "HSE06": 0.92}}, {"relaxed_in": "r2SCAN", "place": "the interior of Si₀.₇₅Ge₀.₂₅", "sort": "in place of Si", "height_over_the_boundary_A": -11.4, "neighbours": "3 Si at 2.01 to 2.02 Å and 1 Ge at 2.15 Å", "replaces_atom": 33, "counts_as_the_interface": false, "energy_eV": {"r2SCAN": 0.99}}, {"relaxed_in": "r2SCAN", "place": "the sixth atomic layer of Si₀.₇₅Ge₀.₂₅", "sort": "in place of Ge", "height_over_the_boundary_A": -7.3, "neighbours": "3 Si at 2.01 to 2.02 Å and 1 Ge at 2.14 Å", "replaces_atom": 23, "counts_as_the_interface": false, "energy_eV": {"r2SCAN": 0.95}}, {"relaxed_in": "r2SCAN", "place": "the third atomic layer of Si₀.₇₅Ge₀.₂₅", "sort": "in place of Ge", "height_over_the_boundary_A": -3.3, "neighbours": "3 Si at 2.00 to 2.02 Å and 1 Ge at 2.12 Å", "replaces_atom": 9, "counts_as_the_interface": true, "energy_eV": {"r2SCAN": 0.85}, "potential_step_eV": {"r2SCAN": -0.01}}, {"relaxed_in": "r2SCAN", "place": "the second atomic layer of Si₀.₇₅Ge₀.₂₅", "sort": "in place of Ge", "height_over_the_boundary_A": -1.8, "neighbours": "3 Si at 1.98 to 2.03 Å and 1 Ge at 2.14 Å", "replaces_atom": 5, "counts_as_the_interface": true, "energy_eV": {"r2SCAN": 0.24}, "potential_step_eV": {"r2SCAN": 0.07}}, {"relaxed_in": "r2SCAN", "place": "the second atomic layer of Si₀.₇₅Ge₀.₂₅", "sort": "in place of Si", "height_over_the_boundary_A": -1.8, "neighbours": "3 Si at 1.96 to 2.00 Å and 1 Ge at 2.19 Å", "replaces_atom": 6, "counts_as_the_interface": true, "energy_eV": {"r2SCAN": 0.0, "HSE06": 0.0}, "potential_step_eV": {"r2SCAN": 0.01, "HSE06": 0.01}}, {"relaxed_in": "r2SCAN", "place": "the second atomic layer of Si₀.₇₅Ge₀.₂₅", "sort": "in place of Ge", "height_over_the_boundary_A": -1.8, "neighbours": "3 Si at 2.00 to 2.03 Å and 1 Ge at 2.20 Å", "replaces_atom": 7, "counts_as_the_interface": true, "energy_eV": {"r2SCAN": 0.75}, "potential_step_eV": {"r2SCAN": 0.15}}, {"relaxed_in": "r2SCAN", "place": "the second atomic layer of Si₀.₇₅Ge₀.₂₅", "sort": "in place of Si", "height_over_the_boundary_A": -1.7, "neighbours": "3 Si at 1.97 to 2.04 Å and 1 Ge at 2.17 Å", "replaces_atom": 8, "counts_as_the_interface": true, "energy_eV": {"r2SCAN": 0.26}, "potential_step_eV": {"r2SCAN": 0.01}}, {"relaxed_in": "r2SCAN", "place": "the first atomic layer of Si₀.₇₅Ge₀.₂₅", "sort": "in place of Si", "height_over_the_boundary_A": -0.7, "neighbours": "2 O at 1.39 to 1.41 Å, 1 Si at 2.05 Å and 1 Ge at 2.16 Å", "replaces_atom": 1, "counts_as_the_interface": true, "energy_eV": {"r2SCAN": 3.5}, "potential_step_eV": {"r2SCAN": -0.05}}, {"relaxed_in": "r2SCAN", "place": "the interior of SiO₂", "sort": "in place of Si", "height_over_the_boundary_A": 7.7, "neighbours": "4 O at 1.36 to 1.41 Å", "replaces_atom": 103, "counts_as_the_interface": false, "energy_eV": {"r2SCAN": 6.16, "HSE06": 5.76}}, {"relaxed_in": "r2SCAN", "place": "the interior of SiO₂", "sort": "in place of O", "height_over_the_boundary_A": 8.0, "neighbours": "1 O at 1.66 Å and 2 Si at 1.79 Å", "replaces_atom": 126, "moved_off_that_site_A": 0.7, "largest_move_of_another_atom_A": 0.8, "counts_as_the_interface": false, "energy_eV": {"r2SCAN": 3.38}, "raises_the_upper_ends_levels_against_the_lowers_by_eV": {"r2SCAN": -0.47}}], "change_in_an_electrons_potential_energy": {"about": "In r²SCAN, with the dopant on that lowest site: the median over the other atoms in slices of 4 Å, against the deep atoms of Si₀.₇₅Ge₀.₂₅.", "height_over_the_boundary_A": [-29, -27, -22, -18, -14, -10, -6, -2, 2, 6, 10, 14, 17], "eV": [0.0, 0.0, 0.0, 0.0, 0.0, 0.0, 0.03, 0.01, -0.03, 0.0, 0.01, 0.01, 0.01]}, "why_null": ["For r²SCAN's segregation energy from SiO₂, HSE06's segregation energy from SiO₂, r²SCAN's partition energy, HSE06's partition energy and the lower density's energy from SiO₂: such values for the interior of SiO₂ missed measurements by 2.5 eV or more, so the calculated energies in the oxide are given only in sites."], "structures": {"about": "Cartesian positions in Å, both relaxed in r²SCAN. The doped one has the lowest site at the interface, and began from PET-MAD's relaxed structure. Atoms count from 1.", "cell": [[7.7711, 0.0, 0.0], [0.0, 7.7711, 0.0], [0.0, 0.0, 60.6034]], "boundary_z": 36.75, "held_atoms": [81, 82, 83, 84, 85, 86, 87, 88, 89, 90, 91, 92, 93, 94, 95, 96, 97, 98, 105, 108, 119, 120, 121, 122, 143, 144, 148, 149, 162], "clean": ["Si 6.078 1.898 36.127", "Si 5.504 5.897 36.236", "Si 1.533 2.021 36.239", "Si 2.359 5.740 36.272", "Ge 5.836 3.930 34.938", "Si 5.748 7.756 34.843", "Ge 1.997 7.765 35.046", "Si 1.937 3.900 34.893", "Ge 3.876 3.869 33.500", "Si 3.837 0.013 33.499", "Ge 0.017 7.734 33.572", "Si 0.004 3.924 33.527", "Si 3.872 1.922 32.124", "Si 3.852 5.846 32.146", "Si 0.005 1.953 32.203", "Si 7.770 5.821 32.138", "Si 5.842 1.911 30.825", "Si 5.811 5.859 30.816", "Si 1.918 1.970 30.807", "Si 1.929 5.806 30.785", "Ge 5.847 3.883 29.454", "Si 5.804 0.002 29.433", "Ge 1.953 0.007 29.431", "Si 1.906 3.882 29.422", "Ge 3.862 3.880 28.041", "Si 3.898 0.006 28.034", "Ge 7.741 7.770 28.027", "Si 0.003 3.886 28.028", "Si 3.880 1.925 26.657", "Si 3.880 5.846 26.668", "Si 7.759 1.962 26.656", "Si 7.761 5.809 26.655", "Si 5.819 1.923 25.308", "Si 5.818 5.848 25.312", "Si 1.935 1.964 25.314", "Si 1.938 5.807 25.317", "Ge 5.842 3.887 23.938", "Si 5.800 -0.001 23.937", "Ge 1.959 -0.001 23.943", "Si 1.917 3.886 23.939", "Ge 3.857 3.885 22.535", "Si 3.897 0.000 22.536", "Ge 7.744 7.770 22.538", "Si 0.013 3.886 22.538", "Si 3.879 1.923 21.163", "Si 3.879 5.848 21.163", "Si 7.766 1.962 21.165", "Si 7.766 5.809 21.164", "Si 5.823 1.923 19.818", "Si 5.823 5.847 19.818", "Si 1.937 1.962 19.817", "Si 1.937 5.809 19.816", "Ge 5.845 3.885 18.445", "Si 5.805 0.000 18.445", "Ge 1.959 0.000 18.444", "Si 1.919 3.885 18.444", "Ge 3.860 3.885 17.041", "Si 3.902 0.000 17.043", "Ge 7.745 0.000 17.041", "Si 0.016 3.885 17.043", "Si 3.882 1.923 15.669", "Si 3.882 5.848 15.670", "Si 7.768 1.963 15.669", "Si 7.768 5.808 15.669", "Si 5.825 1.925 14.323", "Si 5.825 5.846 14.323", "Si 1.940 1.960 14.323", "Si 1.940 5.811 14.323", "Ge 5.845 3.886 12.947", "Si 5.808 0.000 12.954", "Ge 1.960 0.000 12.947", "Si 1.923 3.885 12.955", "Ge 3.858 3.886 11.545", "Si 3.908 0.000 11.554", "Ge 7.743 0.000 11.545", "Si 0.022 3.886 11.554", "Si 3.885 1.919 10.178", "Si 3.885 5.852 10.178", "Si 7.771 1.967 10.179", "Si 7.771 5.805 10.179", "Si 5.828 1.943 8.837", "Si 5.828 5.828 8.837", "Si 1.943 1.943 8.837", "Si 1.943 5.828 8.837", "Ge 5.828 3.886 7.463", "Si 5.828 0.000 7.463", "Ge 1.943 0.000 7.463", "Si 1.943 3.886 7.463", "H 4.639 3.886 6.500", "H 7.017 3.886 6.500", "H 6.982 0.000 6.528", "H 4.674 0.000 6.528", "H 3.132 0.000 6.500", "H 0.754 0.000 6.500", "H 0.789 3.886 6.528", "H 3.097 3.886 6.528", "Si 1.679 1.050 52.481", "Si 4.828 1.709 52.430", "Si 5.708 2.618 49.634", "Si 2.192 5.309 46.961", "Si 3.246 2.500 47.759", "Si 3.583 0.050 45.852", "Si 0.408 5.369 44.372", "Si 7.330 2.585 43.674", "Si 5.673 6.697 53.103", "Si 6.471 5.452 39.114", "Si 0.848 1.687 49.644", "Si 0.660 5.864 52.518", "Si 1.592 6.128 39.198", "Si 4.865 2.544 41.708", "Si 6.780 0.115 45.520", "Si 2.473 6.893 43.010", "Si 6.314 5.527 50.450", "Si 2.009 1.757 41.981", "Si 6.105 2.251 39.030", "Si 1.358 1.457 39.128", "Si 4.096 5.524 40.944", "Si 0.080 6.860 48.335", "H 1.034 1.482 53.723", "H 5.145 3.003 53.045", "H 1.519 4.835 53.103", "H 4.683 6.057 53.972", "O 3.940 5.775 36.702", "O 4.717 2.308 48.401", "O 1.003 2.541 42.951", "O 2.837 7.581 44.433", "O 5.131 1.861 40.260", "O 1.892 7.709 39.144", "O 7.511 1.467 39.168", "O 3.085 1.431 46.548", "O 4.602 4.114 41.515", "O 1.657 0.186 42.106", "O 6.360 3.845 39.051", "O 3.552 1.943 42.427", "O 3.183 6.577 46.803", "O 2.723 5.399 40.089", "O 7.180 4.125 44.143", "O 6.387 6.038 37.602", "O 1.572 5.553 37.682", "O 1.473 5.628 43.175", "O 5.177 0.104 45.642", "O 5.400 1.847 37.623", "O 7.171 6.200 53.504", "O 1.528 7.214 52.289", "O 1.319 5.033 45.647", "O 7.261 1.541 44.912", "O 7.687 1.903 36.373", "O 5.601 0.539 53.247", "O 3.244 1.429 52.516", "O 1.869 2.241 40.446", "O 3.824 6.472 42.227", "O 2.107 2.334 48.888", "O 0.114 5.846 39.786", "O 5.560 4.151 50.108", "O 0.990 1.846 51.244", "O 6.501 6.344 49.065", "O 0.839 0.116 49.308", "O 1.996 2.160 37.808", "O 0.016 5.309 51.121", "O 6.138 2.252 42.645", "O 7.269 6.691 44.551", "O 5.406 6.317 51.535", "O 7.231 2.360 49.160", "O 7.463 7.628 46.965", "O 3.104 4.016 47.231", "O 1.102 5.622 48.117", "O 5.280 6.094 40.001", "O 5.322 1.673 50.885"], "doped": ["Si 6.032 1.621 36.071", "Si 5.540 6.122 36.139", "Si 1.477 1.965 36.291", "Si 2.386 5.767 36.317", "Ge 5.827 3.889 35.066", "C 5.730 7.746 35.047", "Ge 1.998 7.755 35.110", "Si 1.928 3.879 35.007", "Ge 3.883 3.843 33.635", "Si 4.125 0.002 33.852", "Ge -0.213 7.709 33.847", "Si -0.015 3.894 33.665", "Si 3.944 1.845 32.364", "Si 3.917 5.883 32.399", "Si -0.042 1.897 32.412", "Si 7.708 5.826 32.353", "Si 5.845 1.895 30.991", "Si 5.802 5.836 30.985", "Si 1.939 1.880 31.093", "Si 1.941 5.857 31.082", "Ge 5.846 3.865 29.640", "Si 5.807 -0.017 29.619", "Ge 1.957 -0.014 29.641", "Si 1.919 3.866 29.755", "Ge 3.833 3.865 28.287", "Si 3.895 -0.012 28.240", "Ge 7.751 7.753 28.235", "Si 0.043 3.871 28.287", "Si 3.870 1.919 26.885", "Si 3.873 5.821 26.893", "Si 7.778 1.958 26.890", "Si 7.782 5.781 26.887", "Si 5.826 1.922 25.552", "Si 5.826 5.821 25.554", "Si 1.938 1.952 25.531", "Si 1.943 5.790 25.532", "Ge 5.847 3.873 24.165", "Si 5.806 -0.014 24.188", "Ge 1.961 -0.014 24.166", "Si 1.921 3.872 24.156", "Ge 3.864 3.874 22.760", "Si 3.908 -0.012 22.773", "Ge 7.742 7.759 22.772", "Si 0.015 3.874 22.761", "Si 3.886 1.909 21.393", "Si 3.886 5.839 21.393", "Si 7.767 1.948 21.393", "Si 7.766 5.800 21.392", "Si 5.827 1.913 20.044", "Si 5.826 5.839 20.044", "Si 1.941 1.950 20.049", "Si 1.941 5.802 20.048", "Ge 5.848 3.876 18.672", "Si 5.807 -0.009 18.670", "Ge 1.962 -0.009 18.672", "Si 1.922 3.876 18.677", "Ge 3.861 3.878 17.270", "Si 3.904 -0.007 17.270", "Ge 7.748 -0.007 17.268", "Si 0.020 3.878 17.273", "Si 3.884 1.917 15.897", "Si 3.884 5.841 15.897", "Si 7.771 1.957 15.897", "Si 7.771 5.801 15.897", "Si 5.827 1.921 14.551", "Si 5.827 5.840 14.551", "Si 1.942 1.955 14.550", "Si 1.942 5.805 14.550", "Ge 5.847 3.881 13.173", "Si 5.810 -0.005 13.182", "Ge 1.961 -0.005 13.173", "Si 1.924 3.881 13.180", "Ge 3.859 3.883 11.771", "Si 3.909 -0.003 11.780", "Ge 7.744 -0.003 11.771", "Si 0.023 3.883 11.780", "Si 3.886 1.917 10.404", "Si 3.886 5.850 10.404", "Si 7.771 1.964 10.404", "Si 7.771 5.803 10.404", "Si 5.828 1.943 9.061", "Si 5.828 5.828 9.061", "Si 1.943 1.943 9.061", "Si 1.943 5.828 9.061", "Ge 5.828 3.886 7.688", "Si 5.828 0.000 7.688", "Ge 1.943 0.000 7.688", "Si 1.943 3.886 7.688", "H 4.639 3.886 6.725", "H 7.017 3.886 6.725", "H 6.982 0.000 6.753", "H 4.674 0.000 6.753", "H 3.132 0.000 6.725", "H 0.754 0.000 6.725", "H 0.789 3.886 6.753", "H 3.097 3.886 6.753", "Si 1.679 1.050 52.481", "Si 4.828 1.709 52.430", "Si 5.711 2.624 49.630", "Si 2.168 5.299 46.951", "Si 3.243 2.500 47.763", "Si 3.578 0.040 45.867", "Si 0.401 5.380 44.353", "Si 7.297 2.607 43.649", "Si 5.673 6.697 53.103", "Si 6.353 5.460 38.969", "Si 0.851 1.685 49.644", "Si 0.660 5.864 52.518", "Si 1.490 6.087 39.245", "Si 4.842 2.594 41.669", "Si 6.769 0.126 45.510", "Si 2.484 6.906 43.014", "Si 6.317 5.537 50.444", "Si 1.997 1.780 42.006", "Si 5.959 2.269 38.919", "Si 1.237 1.472 39.178", "Si 4.061 5.564 40.926", "Si 0.074 6.871 48.324", "H 1.034 1.482 53.723", "H 5.145 3.003 53.045", "H 1.519 4.835 53.103", "H 4.683 6.057 53.972", "O 3.990 5.948 36.628", "O 4.720 2.318 48.396", "O 0.998 2.557 42.987", "O 2.843 7.582 44.442", "O 5.015 1.942 40.192", "O 1.649 7.688 39.214", "O 7.405 1.620 39.203", "O 3.080 1.422 46.560", "O 4.622 4.174 41.498", "O 1.658 0.208 42.135", "O 6.078 3.878 38.723", "O 3.542 2.006 42.423", "O 3.160 6.568 46.809", "O 2.622 5.430 40.190", "O 7.150 4.152 44.109", "O 6.408 6.227 37.527", "O 1.657 5.521 37.742", "O 1.486 5.637 43.170", "O 5.171 0.076 45.665", "O 5.336 1.605 37.564", "O 7.171 6.200 53.504", "O 1.528 7.214 52.289", "O 1.298 5.024 45.634", "O 7.192 1.565 44.888", "O 7.631 1.704 36.354", "O 5.601 0.539 53.247", "O 3.244 1.429 52.516", "O 1.814 2.243 40.472", "O 3.843 6.520 42.218", "O 2.117 2.338 48.905", "O 0.002 5.661 39.722", "O 5.570 4.160 50.096", "O 0.983 1.841 51.245", "O 6.495 6.369 49.065", "O 0.850 0.117 49.294", "O 1.906 2.140 37.861", "O 0.017 5.317 51.116", "O 6.144 2.277 42.567", "O 7.278 6.715 44.534", "O 5.406 6.317 51.535", "O 7.234 2.356 49.157", "O 7.470 7.646 46.951", "O 3.083 4.009 47.222", "O 1.073 5.614 48.104", "O 5.176 6.108 39.882", "O 5.321 1.681 50.883"]}, "run_times": ["r²SCAN relaxation in our DFT code, 34 runs (168 to 336 atoms): 110 to 988 s each on 16 vCPUs (AMD EPYC, Intel Xeon).", "search of the dopant's sites with the learned potential PET-MAD (168 atoms): 645 s on 16 vCPUs (Intel Xeon).", "r²SCAN single point in our DFT code, 24 runs (2 to 336 atoms): 8 to 413 s each on 16 vCPUs (AMD EPYC).", "HSE06 single point in our DFT code, 4 runs (168 atoms): 171 to 236 s each on 32 vCPUs (AMD EPYC).", "HSE06 single point in our DFT code, 6 runs (2 to 168 atoms): 9 to 169 s each on 16 vCPUs (AMD EPYC).", "r²SCAN single point in our DFT code, 3 runs (336 atoms): 253 to 332 s each on 32 vCPUs (AMD EPYC).", "r²SCAN band edges of a bulk crystal in our DFT code, 2 runs (8 atoms): 6 to 10 s each on 16 vCPUs (AMD EPYC).", "HSE06 band edges of a bulk crystal in our DFT code (8 atoms): 12 s on 16 vCPUs (AMD EPYC)."]}